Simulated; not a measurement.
{"film": "amorphous In–Mg–Zn oxide (In:Mg:Zn = 3:1:2)", "defect": "an oxygen vacancy", "series": "Oxygen vacancies in amorphous In–Mg–Zn oxide (In:Mg:Zn = 3:1:2), from site to site", "method": "Plane-wave PAW DFT in our DFT code, at the one k-point (¼, ¼, ¼) and at the film's own fixed lattice. r²SCAN found the structures, with the middle of a smooth cutoff at 330 eV in the searches and then at 540 eV. HSE06, DD-PBE0 and HISS are single points at those structures, at 510 eV. DD-PBE0 has 1/ε∞ = 0.265 of exact exchange, by the film's calculated ε∞, and HISS is a double range-separated hybrid. An even number of electrons was relaxed without spin, and then tested for a lower magnetic state in r²SCAN, but in the hybrids only at saddles with a narrow gap. \"HSE06, relaxed\" is no single point, but has each structure converged again in HSE06. At each charge DFT relaxed starting structures about the site, and for a full shell that stayed there a learned potential proposed more. The lowest form at the site was taken, which needn't be the lowest in the cell. Where hops were searched, it then settled, step by step, into any lower minimum that it reaches with its electrons kept, either over less than 0.2 eV or, if that minimum is no hop away, by a way no higher than its lowest hop. Values are for the settled form unless they say otherwise. A vacancy lies at that O site of the perfect film which is left over when all O are matched to those by the least movement, so it can move while trapped electrons stay on some of the same metals. An ionised one often settles at another site, and its main level then includes that move. Annealing, which wasn't done, would let an ionised one find lower sites and the glass close up further about it, and so raise its levels. Where no other start held two electrons, some moved metals or an O by 1 to 3 Å to make room for them, and how fast such a form arises is unknown. A formation energy has the Fermi level at the conduction edge, counts O from ½O₂ and H from ½H₂ at rest, and has Kumagai and Oba's correction for a charge's images. A level (q/q′) is the Fermi level at which those charges tie. Levels are counted from the same method's conduction edge in the perfect cell, with its atoms at rest, so a negative one is in the gap and a positive one in the band. That edge is at Γ, from a 2×2×2 mesh. Electrons that spread over more than a quarter of the atoms are the band's, and give no value. Atoms' shares and charges, lengths and harmonic wavenumbers are r²SCAN's. A free energy adds the ideal gas and three modes for each atom that comes or goes, and no other change in the film's vibrations or edges. To see whether the glass itself had relaxed, each full shell's form was undone, with any missing O put back in the best of up to 25 holes. A form one hop away wasn't, and may include such a gain. It's the end of one of the lowest few hops, and others may end lower. A metal counts as bonded to O and to H within 2.65 and 2.45 Å for In, 2.65 and 2.45 Å for Mg and 2.5 and 2.25 Å for Zn. A bond to O is broken or made if it passes that by 0.15 Å on both sides. Coordinates are in Å from the O, the vacant site, the H or the middle of two H.", "film's_making": "The film is modelled by 6 cubic and periodic cells of 162 atoms, with no surface and no hydrogen of their own. They're fully oxidised (In at +3, Mg at +2, Zn at +2), so no cation dopes them, and they have no carriers. A learned potential cooled each from a melt, at 30 K/ps from 1,900 to 700 K, at no pressure. Its cations began mixed at random, and cells so small can't show whether they would separate. 1 more of this film's cells was dropped for beginning to crystallise. r²SCAN relaxed the cells to zero pressure, though a cube keeps a shear stress, mostly of 1 to 2 GPa, and aged them: it put a vacancy (neutral, and +2) or a proton at each O, or a hydride beside each metal atom, relaxed, undid that and relaxed again, and kept forms that were over 0.04 eV lower with no O–O or metal–metal bond. A wider search can still find lower ones. A sputtered or ALD film isn't made so, and its structure may differ.", "known_errors": "A random sample of defects was repeated, across some tens of amorphous oxides of In or Sn with various other cations. At the same structures, 34 r²SCAN levels differed in VASP by 0.03 eV, and 70 formation energies by 0.05 (root mean squares; 2 and 4% of the gap). From each method's conduction edge, 136 levels lay on average 0.53 eV higher in r²SCAN than in the RPA with G₀W₀'s edge, and 0.38 higher in HSE06 (20 and 14% of G₀W₀'s gap). DD-PBE0's and HISS's differed from the RPA's by 2 and 4% of it (root mean squares), though their gaps are 19 and 23% wider. None of those was a one-electron level, or that of a hydroxyl's own search. The following tests are of the same methods in amorphous In–Ga–Zn oxides, and not in this film. At 34 sites r²SCAN's search was repeated with twice the effort and another seed. Of their 60 forms, 49 kept their energy within 0.05 eV. Seven came out lower, by up to 0.4 eV (about 30% of r²SCAN's gap), and four higher, by up to 0.75. Forms in five compositions were relaxed again in cells eight times as large, in r²SCAN at the lower cutoff and with no new search. Some bare vacancies then gave their electrons to the band, and fell by 0.4 to 1.5 eV (30% of r²SCAN's gap or more), so the small cell can hold forms that a film wouldn't. They were all three neutral ones whose filled level lay within 0.3 eV of the conduction edge, three of 13 from there to 0.7, and seven of nine at +1 within 0.6, but none of 13 deeper forms. With electrons kept at the defect, 39 levels moved by 0.05 eV (root mean square; 4% of that gap), and 81 formation energies by 0.06, but 20 others, in which more than five atoms move over 0.5 Å, by 0.18 (15%). Where the ionised vacancy barely stays at its site, how far it settles depends on the search. ", "lab_check": "Nothing that this method gives for defects in this film has been checked against measurements. Against six measured amorphous oxides with Sn or Mg, HSE06's gaps were on average 31% too narrow, and HISS's and DD-PBE0's 12 and 15% off (root mean squares). What follows is of the same method in oxides of In, Ga and Zn alone. We found no measured thermodynamic level or formation energy of this defect in an amorphous film, so those and their trends with composition are unchecked. In crystalline ZnO, each method makes the vacancy deep, with no stable +1 charge, as is observed. Its filled level's depth there was 32% (1.0 eV) less than its absorption peak's energy in HSE06, which misses our bar of 0.8 eV, and 9 to 11% less in DD-PBE0 and HISS. With no bar set, 53 neutral vacancies' filled levels in amorphous InGaZnO₄ were compared with the mean optical depths of states in two sorts of transistor, which were put down to vacancies only by comparison with DFT. On average HSE06's were 17 and 31% too shallow, DD-PBE0's 36 and 13% too deep, and HISS's within 15%. HSE06's gap of amorphous InGaZnO₄ is 21% under measured ones, and DD-PBE0's and HISS's are 8 to 9% over.", "cell": {"atoms": "In36 Mg12 Zn24 O90", "side_Å": 12.78, "film's_density_g/cm³": 5.93}, "site": "cell 5, site 95 (In2MgZn), an O that was chosen at random, apart from its cell's others", "that_O_in_the_perfect_film": {"its_metals_(and_how_many_O_each_has)": "Zn at 2.06 Å (4 O), In at 2.07 Å (4 O), Mg at 2.09 Å (4 O), In at 2.24 Å (6 O)", "Bader_charge_e": -1.35, "electron's_potential_energy_over_the_mean_at_O_eV": -0.1, "atoms_within_3.5_Å_xyz": "O 0.00 0.00 0.00; Zn 1.20 -1.67 0.09; In -2.05 -0.26 0.19; Mg 0.30 0.99 1.81; In 0.91 0.39 -2.00; O 2.50 -0.38 -0.56; O -2.19 -1.06 -1.74; O -0.91 -0.15 2.86; O -0.51 2.15 -2.04; O -0.59 2.65 1.41; Zn -0.41 3.16 -0.36; O 0.32 -3.13 -0.86; O 1.08 -2.45 1.86; O -3.09 1.43 0.39; O 2.20 1.44 2.22"}, "cell's_gap_eV": {"r²SCAN": 0.99, "HSE06": 1.99, "DD-PBE0": 2.82, "HISS": 2.87, "HSE06, relaxed": 2.07}, "calculated_static_permittivity_in_the_correction": 13.3, "charges": [{"charge": "+2", "starting_structures": "28, of which 2 went to another place or bonding", "film's_change": {"furthest_move": "O by 1.28 Å", "move_over_0.5_Å": "7 O, 2 In and 1 Zn", "bonds_broken": "3 In–O and 1 Zn–O", "bonds_made": "4 In–O and 3 Zn–O"}, "atoms_within_3.5_Å_xyz": "O -0.72 -0.31 1.61; O 2.17 -0.33 -0.57; In 1.06 0.41 -2.20; Zn 1.52 -2.01 0.08; Mg 0.22 1.23 2.26; In -2.54 -0.31 0.48; O -2.19 -1.00 -1.55; O -0.35 2.14 -1.96; Zn -0.98 2.83 -0.29; O -2.67 1.73 0.16; O -0.52 2.81 1.47; O 0.29 -3.19 -0.83; Zn 3.17 0.37 1.00; O 1.16 -2.61 1.85; Zn -1.92 0.70 -2.73; In -0.75 -2.18 2.59", "formation_energy_eV": {"r²SCAN": 2.27, "HSE06": 2.39, "DD-PBE0": 3.14, "HISS": 3.43, "HSE06, relaxed": 2.45}, "of_which_the_images'_correction_in_r²SCAN_eV": 0.43}, {"charge": "+1", "starting_structures": "3, of which 3 gave electrons to the conduction band", "no_form": "r²SCAN found none here, and the hybrids weren't tried."}, {"charge": "0", "starting_structures": "35, of which 9 gave electrons to the conduction band", "trapped_electrons": {"of_the_highest_filled_level": "In with 3 O has 20% (and gains 0.71 e), Zn with 3 O has 16% (and gains 0.39 e)", "closest_of_those_metals": "In–Zn at 2.68 Å, against 3.54 in the perfect film"}, "film's_change": {"furthest_move": "Mg by 0.66 Å", "move_over_0.5_Å": "1 Mg and 1 Zn", "bonds_made": "1 In–O"}, "atoms_within_3.5_Å_xyz": "Zn 0.71 -1.44 0.16; In -1.69 -0.25 0.20; O 2.22 -0.40 -0.55; In 0.97 0.38 -2.17; Mg 0.24 1.16 2.45; O -0.44 2.08 -1.96; O -2.20 -1.09 -1.74; O -0.57 2.60 1.46; Zn -0.34 3.08 -0.29; O 1.00 -2.39 1.85; O 0.39 -3.09 -0.89; O -2.95 1.33 0.38; O -0.91 -0.21 3.23; Zn 3.20 0.32 0.99; O 2.20 1.48 2.28; O -2.66 -1.75 1.45", "trapped_electrons'_Kohn–Sham_level_eV": {"r²SCAN": -0.63, "HSE06": -1.21, "DD-PBE0": -1.97, "HISS": -1.72, "HSE06, relaxed": -1.2}, "formation_energy_eV": {"r²SCAN": 3.32, "HSE06": 3.08, "DD-PBE0": 3.12, "HISS": 3.5, "HSE06, relaxed": 3.06}}], "level_(+2/0)_from_the_conduction_edge_eV": {"r²SCAN": 0.53, "HSE06": 0.34, "DD-PBE0": -0.01, "HISS": 0.03, "HSE06, relaxed": 0.31}, "stable_charge_at_the_conduction_edge,_before_any_hop": {"r²SCAN": "+2", "HSE06": "+2", "DD-PBE0": "0", "HISS": "+2", "HSE06, relaxed": "+2"}, "those_methods_agree_on_it": false, "note_on_the_runs": "A run of rough relaxations has up to four, with the time of all and the steps of the longest.", "run_times": ["rough r²SCAN relaxations of a search, in our DFT code, 35 runs (161 to 162 atoms): 111 to 2,982 s each on 4 vCPUs (AMD EPYC, Intel Xeon).", "relaxations with a learned potential, and not DFT, 2 runs (161 atoms): 3 s each on one shared H100.", "r²SCAN relaxation and single point, in our DFT code, 4 runs (161 to 162 atoms): 153 to 366 s each on 8 vCPUs (AMD EPYC, Intel Xeon).", "single points in HSE06, DD-PBE0, HISS, with the search for lower states, in our DFT code, 3 runs (161 to 162 atoms): 43 to 52 s each on one H100.", "HSE06 relaxation and single point, in our DFT code, 3 runs (161 to 162 atoms): 23 to 29 s each on one H100.", "the molecule O₂ in each method, in our DFT code (2 atoms): 48 s on one H200.", "r²SCAN force constants by finite differences, in our DFT code (162 atoms): 386 s on 8 vCPUs (Intel Xeon).", "single points in r²SCAN, HSE06, DD-PBE0, HISS, with the search for lower states, in our DFT code (162 atoms): 123 s on one H100.", "single points in HSE06, with the search for lower states, in our DFT code (162 atoms): 38 s on one H100."]}